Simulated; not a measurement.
{"formula": "CsAgHfCl6", "space_group": "P-31c", "property": "refractive index and optical absorption", "method": {"name": "r²SCAN+rVV10 by independent particles, moved to HSE06's gap, without excitons, local fields, phonons or spin–orbit coupling", "program": "dft", "known_error": "In our tests on 54 crystals with direct gaps over 1.2 eV, it missed the refractive index measured below the gap by 3% on average, while Abbe numbers were about a quarter too high, and absorption near the edge was often only half the measured."}, "notes": ["The onsets rest on HSE06's gap, which is too narrow in such halides, and leave out excitons, which lower a real edge and so take back part of that error. In our tests on five, that gap lay from 1.5 eV under the measured edge of absorption to 0.3 above it.", "The remaining notes are on the crystal's structure and ground state.", "r²SCAN+rVV10 puts Cu's and Ag's filled d levels too high, so such a compound's gap is typically 1 to 2 eV too narrow, and can close."], "caution": "Some of these results are doubtful; see the notes after them.", "values": {"refractive_index_at_long_wavelengths": 1.69, "electronic_permittivity": 2.87, "refractive_index_at_589_nm": 1.72, "refractive_index_at_589_nm_by_polarisation": {"across c": 1.73, "along c": 1.71}, "birefringence_at_long_wavelengths": 0.018, "birefringence_at_589_nm": 0.023, "abbe_number": 33, "onset_of_direct_absorption_at_1_per_μm_eV": 4.44, "onset_above_band_gap_eV": 0.01, "onset_of_direct_absorption_at_10_per_μm_eV": 4.54, "direct_absorption_at_589_nm_per_μm": 0, "efficiency_of_an_ideal_solar_cell_0.5_μm_thick_by_direct_absorption_percent": 0.0}, "structure": {"cell": {"a": 6.801, "c": 15.08}, "sites": [["Cs", "2b", 0, 0, 0], ["Ag", "2c", "1/3", "2/3", 0.25], ["Hf", "2d", "2/3", "1/3", 0.25], ["Cl", "12i", 0.0313, 0.3831, 0.6547]], "relaxed_in": "r²SCAN+rVV10", "starting_structure": "a calculated one from the Alexandria database"}, "ground_state": {"method": "r²SCAN+rVV10", "program": "dft", "energy_above_hull_meV_per_atom": 63, "magnetic_order": "none"}, "notes_on_the_results": {"notes": ["Every transition is moved up by 1.16 eV, which makes the least direct gap 4.43 eV, as in HSE06. That is also its band gap.", "The transition across r²SCAN+rVV10's least direct gap, at Γ, is weak: its Kane energy 2|p|²/m is 0.16 eV, as a mean over polarisations (0.24 across c and 0.00 along c). Several states lie at each end, and the Kane energy is summed over those at one end. The first transition at that point whose mean Kane energy is 1 eV or more lies 1.57 eV higher.", "Some polarisation reaches 1 per μm at 4.43 eV, and at 4.72 eV all of them do, a spread of 0.29 eV. By axis, it is first reached at 4.43 eV across c and 4.72 eV along c.", "Up to 11 eV, the mean ε₂, smoothed by 0.1 eV, has peaks of 0.81 at 4.6 eV, 3.8 at 6.6 eV, 3.4 at 9.0 eV and 3.9 at 10.4 eV.", "Spin–orbit coupling, which is left out, narrows the least direct gap by 0.06 eV, and may move the onsets by as much."]}, "run_times": {"this_property": ["HSE06 single point with band energies (18 atoms, 12 k-points, bands at 3 k-points): 48 s on 16 vCPUs (Intel Xeon).", "r²SCAN+rVV10 single point with independent-particle optics (18 atoms, 32 k-points, 210 bands, k·p interpolation between the k-points): 2.2 min on 4 vCPUs (Intel Xeon).", "r²SCAN+rVV10 single point with independent-particle optics (18 atoms, 32 k-points, 1 k-point for the optics, 52 empty bands): 69 s on 4 vCPUs (Intel Xeon).", "Together these used 26 vCPU-minutes."]}}